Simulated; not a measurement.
{"formula": "Na3Y(PO4)2", "space_group": "C2/m", "property": "refractive index and optical absorption", "method": {"name": "r²SCAN by independent particles, moved to HSE06's gap, without excitons, local fields, phonons or spin–orbit coupling", "program": "dft", "known_error": "In our tests on 54 crystals with direct gaps over 1.2 eV, it missed the refractive index measured below the gap by 3% on average, while Abbe numbers were about a quarter too high, and absorption near the edge was often only half the measured."}, "notes": ["The onsets share the error of HSE06's gap. In our tests on 19 crystals other than halides to which it gave over 6 eV, HSE06 missed the measured gap, mostly an edge of absorption, by 0.65 eV on average, and was usually too narrow.", "The remaining notes are on the crystal's structure and ground state.", "The gap in r²SCAN is typically 20 to 30% too narrow, by our tests."], "caution": "The crystal's structure or ground state is in some doubt; see the notes after the results.", "values": {"refractive_index_at_long_wavelengths": 1.6, "electronic_permittivity": 2.56, "refractive_index_at_589_nm": 1.61, "refractive_index_at_589_nm_by_polarisation": {"at 21° from c": 1.61, "along b": 1.61, "at 21° from a": 1.63}, "birefringence_at_long_wavelengths": 0.02, "birefringence_at_589_nm": 0.021, "abbe_number": 69, "onset_of_direct_absorption_at_1_per_μm_eV": 7.27, "onset_above_band_gap_eV": 0.57, "onset_of_direct_absorption_at_10_per_μm_eV": 7.9, "direct_absorption_at_589_nm_per_μm": 0, "efficiency_of_an_ideal_solar_cell_0.5_μm_thick_by_direct_absorption_percent": 0.0}, "structure": {"cell": {"a": 8.83, "b": 5.599, "c": 7.027, "beta": 90.32}, "sites": [["Na", "2a", 0, 0, 0], ["Na", "4i", 0.3153, 0, 0.2088], ["Y", "2c", 0, 0, 0.5], ["P", "4i", 0.3472, 0, 0.7267], ["O", "4i", 0.2536, 0, 0.5411], ["O", "4i", 0.2433, 0, 0.8973], ["O", "8j", 0.0476, 0.2759, 0.2699]], "relaxed_in": "r²SCAN", "starting_structure": "a calculated one, made by putting other elements into a structure from the Materials Project or the Crystallography Open Database and relaxing it with the learned potential PET-OMat"}, "ground_state": {"method": "r²SCAN", "program": "dft", "energy_above_hull_meV_per_atom": 11, "magnetic_order": "none"}, "notes_on_the_results": {"notes": ["Every transition is moved up by 1.09 eV, which makes the least direct gap 6.71 eV, as in HSE06. That is also its band gap, to within 0.02 eV.", "The transition across r²SCAN's least direct gap, at Γ, is forbidden or nearly so: its Kane energy 2|p|²/m is under 0.01 eV. The first transition at that point whose mean Kane energy is 1 eV or more lies 1.44 eV higher.", "Direct absorption that is under 1 per μm, but can still matter in a thick piece, begins at the least direct gap of 6.71 eV.", "Some polarisation reaches 1 per μm at 7.01 eV, and at 7.68 eV all of them do, a spread of 0.66 eV. The first polarisation lies along b and the last at 24° from a, 90° apart.", "Up to 14 eV, the mean ε₂, smoothed by 0.1 eV, has peaks of 1.9 at 8.5 eV and 3.1 at 11.3 eV.", "The remaining notes are on the crystal's structure and ground state.", "The crystal lies 11 meV per atom above another structure of this formula, one built by analogy with a form of K₃HoP₂O₈, in space group P-1."]}, "run_times": {"this_property": ["HSE06 single point with band energies (14 atoms, 36 k-points, bands at 3 k-points): 8 s on 16 vCPUs (AMD EPYC).", "r²SCAN single point with independent-particle optics (14 atoms, 96 k-points, 48-point k-mesh for the optics, 95 bands, k·p interpolation between the k-points): 66 s on 4 vCPUs (Intel Xeon).", "r²SCAN single point with independent-particle optics (14 atoms, 96 k-points, 1 k-point for the optics, 33 empty bands): 25 s on 4 vCPUs (Intel Xeon).", "Together these used 8.2 vCPU-minutes."]}}